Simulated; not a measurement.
{"title": "SnCl₂(g) → SnCl₂*, at the two atoms of one dimer (bare Ge and bare Ge) on otherwise H-covered Si(001)-2×1", "sort": "addition to dangling bonds", "process": "epitaxy on Si from the vapour, or its doping, pretreatment or contamination", "equation": "SnCl₂(g) → SnCl₂*", "surface": "H-covered Si(001)-2×1: rows of dimers, eight to a cell. Each dangling bond bears H, except at the reacting site. The site is the two atoms of one dimer (Ge and Ge), which are bare. What it costs to uncover a site isn't counted. In the equation, * marks a group on the surface.", "molecules": ["tin dichloride"], "series": [{"series": "addition to dangling bonds, as the reaction changes (crystal: Si; face: (001)-2×1; cover of the other sites: H; at the two atoms of one dimer (bare Ge and bare Ge))", "what_changes": "the reaction", "here": "SnCl₂(g) → SnCl₂*"}, {"series": "addition to dangling bonds, as the site's atoms change (reaction: SnCl₂(g) → SnCl₂*; crystal: Si; face: (001)-2×1; cover of the other sites: H; site: the two atoms of one dimer)", "what_changes": "the site's atoms", "here": "at the two atoms of one dimer (bare Ge and bare Ge)"}, {"series": "addition to dangling bonds, as the cover of the other sites changes (reaction: SnCl₂(g) → SnCl₂*; crystal: Si; face: (001)-2×1; at the two atoms of one dimer (bare Ge and bare Ge))", "what_changes": "the cover of the other sites", "here": "H"}, {"series": "addition to dangling bonds, as the face changes (reaction: SnCl₂(g) → SnCl₂*; crystal: Si; cover of the other sites: H; site's atoms: Ge and Ge)", "what_changes": "the face", "here": "(001)-2×1, at the two atoms of one dimer (bare Ge and bare Ge)"}], "method": {"slab": "The slab has 7 atomic layers, and was built at the bulk's r²SCAN+rVV10 lattice constants. Its lowest two layers are held, as is the underside's ending of H. The top's reconstruction and cover were chosen, and weren't tested against others. For this record DFT relaxed all but the 64 held atoms of the slab's 158 (Ge₂Si₁₁₀H₄₆), in a periodic cell of 15.37 by 15.37 Å at 90° (2.36 nm²) that is 27.5 Å high. Any DFT that went into making the slab beforehand, as for its lattice constants, was done in our DFT code, another plane-wave PAW code.", "dft": "Plane-wave PAW DFT in VASP 6.6.1, with a cutoff of 500 eV, the single k-point (0.25, 0.25), Gaussian smearing of 0.02 eV and a dipole correction. Each gas is one molecule in a box, at the same cutoff. The PAW datasets are VASP's Cl_h, Ge_d, H_GW, Si and Sn_d, whose projectors are applied in real space on slabs. Structures were converged on r²SCAN+rVV10's own forces, to 0.03 eV/Å unless a doubt says otherwise, by our optimiser, in which a learned potential only chooses the next point. Each energy is then a single point from a fresh start, with its total moment held at a whole number. Where a closed shell on a slab had orbitals that polarise easily, or a narrow gap, a start with opposed moments was tried too, and a triplet if that won, if the gap was narrow or, in r²SCAN+rVV10, if one atom had filled and empty levels close together. A molecule with a small gap was tried at other total moments. Other methods began from r²SCAN+rVV10's moments, and on a slab kept an open shell's total. The lowest state is given, and that search can miss a lower one. The values in HSE06-D3(BJ), rev-vdW-DF2 and RPBE are such single points on r²SCAN+rVV10's structures, and not those methods' own minima or saddles. RPBE has no dispersion term, so can put a state that dispersion binds, as it does a large adsorbed molecule, far too high. Short launches in RPBE start each run, seed its spins, and print the charges of r²SCAN+rVV10's orbitals, which they then hold still. Their energies and forces, of which VASP can warn, aren't used.", "search": "Paths were searched with the potential PET-MAD (PET-MAD-S 1.6, learned from r²SCAN without spin), with D3(BJ) added. From 1 choice of reacting atoms it relaxed 96 poses with the bonds half made, tried to climb from 3 of them to saddles, and drove the bonds from 26 other starts, and found 27 paths, repeats included. One of the lowest paths was then tried in DFT. A lower path, or another reaction altogether, may exist. Any barrier between the gas and the path's start wasn't searched for in DFT.", "clusters": "A value “on a cluster” is the slab's in HSE06-D3(BJ), plus the named method's less HSE06-D3(BJ)'s on H12Cl2Ge2Si7Sn, which is cut from each structure around the reacting atoms, with H on its 12 cut bonds. A gas is its own cluster. Those runs are PySCF's, all-electron and scalar-relativistic (X2C), with density fitting and no counterpoise correction. The functionals are in x2c-TZVPPall with added diffuse functions, and the VV10 and rVV10 terms are evaluated on densities that were converged without them. Whatever the cluster leaves out, such as most of a molecule's binding by dispersion, stays the hybrid's. As a test of the cut, the change from r²SCAN+rVV10 to HSE06-D3(BJ) in the reaction energy differs by 0.06 eV between cluster and slab, or 5% of that value. In six other cases, ωB97M-V's values on a cluster lay a mean 0.07 eV (6%) from its values on the whole slab in our DFT code, mostly binding more, and 0.19 eV (25%) for one adsorption.", "zero_point_terms": "They are harmonic, from the vibrations of 9 atoms at and around the reacting bonds, with all the others held. Each is for r²SCAN+rVV10's own states, and needn't suit a method whose value is between others. DFT's are from central differences of 0.03 Å, which soften the turning of an X–H, so that a free H₂'s or HF's reads up to about 200i cm⁻¹. "}, "known_errors": ["This sort of step missed our check against measurements. Against the measured activation energy of acetylene's sticking on Si(001), with zero-point terms added and the lowest of our mechanisms, r²SCAN+rVV10 was 0.50 eV too low (311% of its size). On the same structures the error was 0.48 eV (302%) in HSE06-D3(BJ), 0.41 eV (255%) in rev-vdW-DF2, 0.01 eV (6%) in RPBE. An apparent activation energy of sticking is only a rough measure of the saddle's energy from the gas. These checks, and any counts of repeated searches, are from calculations in our DFT code, another code. On our DFT code's structures for 81 cases, VASP's barriers and energies differed from that code's by a mean 0.016 eV in r²SCAN+rVV10 (1.4% of their mean size), by 0.009 eV or less in HSE06-D3(BJ) and RPBE (under 1%), and by 0.031 eV in rev-vdW-DF2 (3%). In the 38 quickest of 64 cases that were repeated whole, r²SCAN+rVV10's values differed by a median 0.013 eV (1%). But three of those searches ended with another path or site, and had values up to fourfold, or 1.5 eV, apart.", "In 94 random steps of this kind, a second search with two to four times the tries found a path more than 0.1 eV lower, or one with no barrier, in 6, where barriers averaged 1.0 eV. Six slower ones hadn't ended, and neither search can find a mechanism that wasn't among its routes.", "In our DFT code, a finer k-mesh moved barriers and reaction energies by under 0.01 eV on average (under 1%), and by 0.17 eV at most.", "Energies are electronic ones, extrapolated to no smearing, with no zero-point, thermal or entropy terms and no spin–orbit coupling. They hold for this slab and coverage, and the slab's size wasn't varied for this case."], "reacting_bonds": {"site_and_mechanism": "the Sn atom bridges the two sites", "bonds_to_form": ["Sn159–Ge11", "Sn159–Ge12"]}, "outcome": "No barrier was found along this path. DFT followed it downhill to the reacted state. It starts 0.22 eV below the reactants apart, with the gas's nearest atom 4.2 Å from one of the surface's. The gas can also stay whole, as the adsorbed complex, and the barrier from that is unknown.", "values": [{"quantity": "barrier from the path's start to its end", "definition": "No saddle was found, in r²SCAN+rVV10. The other methods didn't test that.", "eV": {"r²SCAN+rVV10": 0.0}}, {"quantity": "adsorption energy, with a bond of the step's already formed", "definition": "The energy of the adsorbed complex less that of the reactants apart. In that state Ge11–Sn159 formed already, so the step has begun. Only places near the reacting sites were searched.", "eV": {"r²SCAN+rVV10": -1.3, "HSE06-D3(BJ)": -1.45, "rev-vdW-DF2": -1.15, "RPBE": -0.15, "ωB97M-V on a cluster": -1.32}, "agreement": "The slab's 3 methods with dispersion agree on the sign, and span 0.30 eV, or 23% of r²SCAN+rVV10's value. RPBE, without dispersion, has the same sign as r²SCAN+rVV10.", "zero_point_term_to_add_eV": {"r²SCAN+rVV10": 0.02}}, {"quantity": "reaction energy", "definition": "The energy of the path's end less that of the reactants apart. It's negative where the step releases energy. The product is the minimum in which this path ends, and may not be the lowest.", "eV": {"r²SCAN+rVV10": -1.34, "HSE06-D3(BJ)": -1.42, "rev-vdW-DF2": -0.98, "RPBE": -0.37, "ωB97M-V on a cluster": -1.16}, "agreement": "The slab's 3 methods with dispersion agree on the sign, and span 0.44 eV, or 33% of r²SCAN+rVV10's value. RPBE, without dispersion, has the same sign as r²SCAN+rVV10.", "zero_point_term_to_add_eV": {"r²SCAN+rVV10": 0.04}}], "notes": ["HSE06-D3(BJ)'s exact exchange is on VASP's coarser grid (PRECFOCK = Fast). "], "states": {"about": "All of these are r²SCAN+rVV10's, unless a key names another method. An atom's number is its place in the cell, and a bonded neighbour is any atom within about 1.3 times the sum of the covalent radii, which at a saddle can be a mere contact. Energies count from the surface before the step, with any arriving gas far away. A slab's gap and edges are those of the whole thin slab at its k-points, surface states and underside included, so they aren't the material's own. Those points omit Γ, so they can overstate even the slab's gap, and serve only to compare states. Where a molecule has no bound empty level, its LUMO is a state of its box. The dipole is the whole cell's, and is positive where its positive end is on top. Bader's charges are left out where their basins were doubtful, and on a slab with covalent bonds between like atoms, where their signs can mislead. Hirshfeld's are on another scale, and are usually several times smaller. ", "in_order": [{"state": "the surface before the step", "is": "a minimum", "bonded_neighbours_Å": {"Ge11": "Si23 2.38, Si27 2.38, Ge12 2.48", "Ge12": "Si24 2.47, Si28 2.47, Ge11 2.48"}, "hirshfeld_charges_e": {"Ge11": 0.11, "Ge12": -0.06}, "gap_eV": {"r²SCAN+rVV10": 1.22, "HSE06-D3(BJ)": 1.64}, "band_edges_from_the_vacuum_eV": {"r²SCAN+rVV10": {"highest_filled": -5.28, "lowest_empty": -4.05}, "HSE06-D3(BJ)": {"highest_filled": -5.48, "lowest_empty": -3.84}}, "dipole_e_Å": 0.16}, {"state": "the arriving gas", "is": "a molecule of SnCl₂", "bonded_neighbours_Å": {"Sn159": "Cl161 2.37, Cl160 2.37"}, "hirshfeld_charges_e": {"Sn159": 0.47}, "homo_lumo_gap_eV": {"r²SCAN+rVV10": 3.51, "HSE06-D3(BJ)": 4.14}}, {"state": "the adsorbed complex", "is": "a minimum off the path, the lowest that was found with the gas whole, which may lie at another site", "energy_eV": -1.3, "lengths_Å": {"Sn159–Ge11": 2.79, "Cl161–Ge11": 3.55}, "bonded_neighbours_Å": {"Ge11": "Si27 2.41, Si23 2.41, Ge12 2.46, Sn159 2.79", "Sn159": "Cl161 2.46, Cl160 2.46, Ge11 2.79", "Cl161": "Sn159 2.46"}, "hirshfeld_charges_e": {"Ge11": -0.05, "Sn159": 0.27, "Cl161": -0.21}, "gap_eV": {"r²SCAN+rVV10": 1.04, "HSE06-D3(BJ)": 1.45}, "dipole_e_Å": -0.08}, {"state": "the path's start", "is": "no minimum, but the point from which DFT's free relaxation began, as the potential's search placed it", "energy_eV": -0.22, "lengths_Å": {"Sn159–Ge11": 4.61, "Sn159–Ge12": 4.22}}, {"state": "the path's end", "is": "a minimum", "energy_eV": -1.34, "lengths_Å": {"Sn159–Ge11": 2.63, "Sn159–Ge12": 2.64}, "bonded_neighbours_Å": {"Ge11": "Si23 2.38, Si27 2.38, Ge12 2.60, Sn159 2.63", "Ge12": "Si28 2.38, Si24 2.38, Ge11 2.60, Sn159 2.64", "Sn159": "Cl161 2.36, Cl160 2.36, Ge11 2.63, Ge12 2.64"}, "hirshfeld_charges_e": {"Ge11": -0.03, "Ge12": -0.03, "Sn159": 0.34}, "gap_eV": {"r²SCAN+rVV10": 1.9, "HSE06-D3(BJ)": 2.32}, "dipole_e_Å": -0.33}]}, "structures": {"about": "Positions in Å of the reacting groups and the atoms that hold them, with the vacuum along +z. The slab is periodic in its plane, so two bonded atoms may be printed a cell apart. The minima and saddles are r²SCAN+rVV10's.", "the path's start": "Ge11 8.71 7.69 14.65; Ge12 11.08 7.69 15.40; Si23 7.77 5.70 13.75; Si24 11.43 5.82 13.83; Si27 7.77 9.68 13.75; Si28 11.43 9.56 13.82; Sn159 9.31 8.08 19.21; Cl160 10.31 9.58 20.76; Cl161 9.76 6.08 20.41", "the path's end": "Ge11 8.30 7.69 14.92; Ge12 10.91 7.69 14.94; Si23 7.77 5.69 13.75; Si24 11.45 5.70 13.75; Si27 7.77 9.68 13.75; Si28 11.45 9.68 13.75; Sn159 9.59 7.69 17.22; Cl160 9.58 9.58 18.62; Cl161 9.59 5.79 18.62"}, "run_times": ["relaxations with the learned potential PET-MAD and D3(BJ) (158 atoms): 34 s on 8 vCPUs (AMD EPYC).", "search for the step's paths with the learned potential PET-MAD and D3(BJ) (161 atoms): 4,154 s on 16 vCPUs (AMD EPYC).", "single points of a molecule or a capped cluster in HSE06-D3(BJ), ωB97M-V, r²SCAN+rVV10, in a triple-zeta basis, in PySCF, 3 runs (21 to 24 atoms): 170 to 392 s each on 16 vCPUs (AMD EPYC).", "single points of a molecule or a capped cluster in HSE06-D3(BJ), ωB97M-V, r²SCAN+rVV10, in a triple-zeta basis, in PySCF (3 atoms): 37 s on 8 vCPUs (Intel Xeon)."]}